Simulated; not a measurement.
{"material": "amorphous Al₆₈Si₂₆Ti₆ oxide", "family": "silicate, aluminate and oxynitride glasses", "design": {"Al": 68, "Mg": 0, "Sr": 0, "La": 0, "Y": 0, "Sc": 0, "Ta": 0, "Ti": 6, "nitrogen": 0}, "nominal_atomic_percent": {"Al": 25.56, "Si": 9.77, "Ti": 2.26, "O": 62.41}, "method": "A learned potential (a NEP fitted to r²SCAN) cooled 16 melts of about 399 atoms from 3436 K at 7 K/ps in LAMMPS. Anions were kept from pairing in the melts, and any percentage of N in the name is of the anions. The densities and neighbours are the potential's, at 300 K, over the 16 that stayed amorphous. The mean coordination counts the anions around a cation, which lie within 2.4 Å of Al, 2.1 Å of Si and 2.55 Å of Ti. The neighbours are counted in the same way. The rest are means over small cells, which the potential quenched faster. r²SCAN in the DFT code relaxed the atoms without spin, in a cell whose volume the potential had set, and HSE06 was run on the result. A gap lies between a cell's highest filled and lowest empty levels at Γ, so tail and defect states count. The formation energy is from the elements' crystals and O₂ and N₂ molecules, with no correction. The quench is many orders of magnitude faster than any real melt's, and the glass has no hydrogen or pores, so a deposited film may be denser or lighter. This composition may crystallise or unmix when it is really melted.", "check_against_measurements": {"summary": "This method's density was compared with 56 measurements on bulk silicate, aluminate and oxynitride glasses, of which 23 were new after the potential's last refit. It was 4% low on average and 11% low at worst, in the only glass with Ta, and a change between two glasses was off by 3.7% (root mean square). Only one glass had Ti, and every one with nitrogen also had Mg, Sr, Sc, Y or La. The number density is the same quantity over the known mean mass, so it has the same errors. No deposited film was compared, and nor was any gap, formation energy or coordination number.", "properties": {"density": {"bar": "met", "least_change_taken_as_resolved": "8%"}, "number density": {"bar": "met", "least_change_taken_as_resolved": "8%"}}}, "density_g_per_cm3": {"mean": 2.755, "standard_error": 0.015}, "atoms_per_nm3": {"mean": 80.116, "standard_error": 0.422}, "mean_coordination": {"mean": 4.363, "standard_error": 0.017}, "formation_energy_ev_per_atom": {"mean": -3.057, "standard_error": 0.006}, "r2scan_gap_ev": {"mean": 2.989, "standard_error": 0.212}, "hse06_gap_ev": {"mean": 4.364, "standard_error": 0.216}, "each_glass_density_g_per_cm3": [2.714, 2.789, 2.857, 2.784, 2.67, 2.78, 2.817, 2.783, 2.698, 2.657, 2.681, 2.757, 2.793, 2.801, 2.777, 2.718], "neighbours": {"Al": {"O": {"number": 4.439, "distance_angstrom": 1.824}}, "Si": {"O": {"number": 4.013, "distance_angstrom": 1.634}}, "Ti": {"O": {"number": 5.014, "distance_angstrom": 1.944}}}, "small_cells": {"asked": 6, "relaxed": 6, "with_hse06": 6, "whose_relaxation_ended_early": 0, "with_crystalline_order": 0}, "run_times": ["a learned potential's quench at 7 K/ps in LAMMPS, 4 melts to a run, 4 runs (399 atoms): 2,547 to 2,585 s each on 4 vCPUs (AMD EPYC).", "a learned potential's quench of 6 small cells in LAMMPS (80 atoms): 162 s on 4 vCPUs (AMD EPYC).", "r²SCAN relaxation, 6 runs (77 to 80 atoms): 14 to 54 s each on 16 vCPUs (AMD EPYC, Intel Xeon).", "r²SCAN single point, 6 runs (77 to 80 atoms): 4 to 8 s each on 16 vCPUs (AMD EPYC, Intel Xeon).", "HSE06 single point, 6 runs (77 to 80 atoms): 11 to 18 s each on 16 vCPUs (AMD EPYC)."]}